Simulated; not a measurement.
{"title": "SiHCl(g) → SiHCl*, at a bare C atom on otherwise H-covered 4H-SiC(000-1)", "sort": "addition to dangling bonds", "process": "epitaxy on 4H-SiC from the vapour, or its doping, pretreatment or contamination", "equation": "SiHCl(g) → SiHCl*", "surface": "H-covered 4H-SiC(000-1): the face that ends in C. Each dangling bond bears H, except at the reacting site. The site is two neighbouring top atoms (C and C), of which the first bears nothing and the second H. The step takes place at the first of those two atoms. What it costs to uncover a site isn't counted. In the equation, * marks a group on the surface.", "molecules": ["chlorosilylene"], "series": [{"series": "addition to dangling bonds, as the reaction changes (crystal: 4H-SiC; face: (000-1); cover of the other sites: H; other atom's group: H; at a bare C atom)", "what_changes": "the reaction", "here": "SiHCl(g) → SiHCl*"}, {"series": "addition to dangling bonds, as the face changes (reaction: SiHCl(g) → SiHCl*; crystal: 4H-SiC; cover of the other sites: H; other atom's group: H)", "what_changes": "the face", "here": "(000-1), at a bare C atom"}], "method": {"slab": "The slab has 8 atomic layers, and was built at the bulk's r²SCAN+rVV10 lattice constants. Its lowest two layers are held, as is the underside's ending of H. The top's reconstruction and cover were chosen, and weren't tested against others. For this record DFT relaxed all but the 36 held atoms of the slab's 119 (Si₄₈C₄₈H₂₃), in a periodic cell of 10.65 by 10.65 Å at 120° (0.98 nm²) that is 27.5 Å high.", "dft": "Plane-wave PAW DFT in our DFT code, with a cutoff of 510 eV (around which the plane waves fade out), a 2×2 mesh of k-points shifted from Γ by 0.5 and 0.5 of a step, Gaussian smearing of 0.02 eV and a dipole correction. Each gas is one molecule in a box, at the same cutoff. Structures were converged on r²SCAN+rVV10's own forces, to 0.03 eV/Å unless a doubt says otherwise, by our optimiser, in which a learned potential only chooses the next point. Each energy is then a single point with a search for lower electronic states, magnetic ones included. The values in HSE06-D3(BJ), rev-vdW-DF2, RPBE and ωB97M-V are such single points on r²SCAN+rVV10's structures, and not those methods' own minima or saddles. RPBE has no dispersion term, so can put a state that dispersion binds, as it does a large adsorbed molecule, far too high.", "search": "Paths were searched with the potential PET-MAD (PET-MAD-S 1.6, learned from r²SCAN without spin), with D3(BJ) added. From 1 choice of reacting atoms it relaxed 80 poses with the bonds half made, tried to climb from 9 of them to saddles, and drove the bonds from 10 other starts, and found 10 paths, repeats included. One of the lowest paths was then tried in DFT. A lower path, or another reaction altogether, may exist. Any barrier between the gas and the path's start wasn't searched for in DFT.", "clusters": "A value “on a cluster” is the slab's in ωB97M-V, plus the named method's less ωB97M-V's on CH10ClSi4, which is cut from each structure around the reacting atoms, with H on its 9 cut bonds. A gas is its own cluster. Those runs are our DFT code's, all-electron and scalar-relativistic, with the functionals in x2c-TZVPPall with added diffuse functions, and with no counterpoise correction. CCSD(T) is on restricted Hartree–Fock orbitals, with a frozen core and frozen natural orbitals, in x2c-TZVPPall, and MP2 adds the step to x2c-QZVPPall with diffuse functions, without extrapolating. Whatever the cluster leaves out, such as most of a molecule's binding by dispersion, stays the hybrid's. As a test of the cut, the change from r²SCAN+rVV10 to ωB97M-V in the reaction energy differs by 0.11 eV between cluster and slab, or 3% of that value.", "zero_point_terms": "They are harmonic, from the vibrations of 7 atoms at and around the reacting bonds, with all the others held. Each is for r²SCAN+rVV10's own states, and needn't suit a method whose value is between others."}, "known_errors": ["This sort of step missed our check against measurements. Against the measured activation energy of acetylene's sticking on Si(001), with zero-point terms added and the lowest of our mechanisms, r²SCAN+rVV10 was 0.50 eV too low (311% of its size). On the same structures the error was 0.48 eV (302%) in HSE06-D3(BJ), 0.41 eV (255%) in rev-vdW-DF2, 0.01 eV (6%) in RPBE. An apparent activation energy of sticking is only a rough measure of the saddle's energy from the gas.", "In 94 random steps of this kind, a second search with two to four times the tries found a path more than 0.1 eV lower, or one with no barrier, in 6, where barriers averaged 1.0 eV. Six slower ones hadn't ended, and neither search can find a mechanism that wasn't among its routes.", "On our structures, mostly of non-metals, VASP's single points repeated 133 of r²SCAN+rVV10's barriers to 0.008 eV on average (1% of their mean size), and 159 reaction energies to 0.012 eV (1%). A finer k-mesh moved such values by under 0.01 eV on average (under 1%), and by 0.17 eV at most.", "Energies are electronic ones, extrapolated to no smearing, with no zero-point, thermal or entropy terms and no spin–orbit coupling. They hold for this slab and coverage, and the slab's size wasn't varied for this case."], "reacting_bonds": {"site_and_mechanism": "one Si atom bonds to the bare site", "bonds_to_form": ["Si120–C6"]}, "outcome": "No barrier was found along this path. DFT followed it downhill to the reacted state. It starts 0.53 eV below the reactants apart, with the gas's nearest atom 3.1 Å from one of the surface's.", "values": [{"quantity": "barrier from the path's start to its end", "definition": "No saddle was found, in r²SCAN+rVV10. The other methods didn't test that.", "eV": {"r²SCAN+rVV10": 0.0}}, {"quantity": "reaction energy", "definition": "The energy of the path's end less that of the reactants apart. It's negative where the step releases energy. The product is the minimum in which this path ends, and may not be the lowest.", "eV": {"r²SCAN+rVV10": -3.15, "CCSD(T) on a cluster": -3.09, "HSE06-D3(BJ)": -3.31, "rev-vdW-DF2": -2.87, "RPBE": -2.2, "ωB97M-V": -3.0}, "agreement": "The slab's 4 methods with dispersion agree on the sign, and span 0.44 eV, or 14% of r²SCAN+rVV10's value. RPBE, without dispersion, has the same sign as r²SCAN+rVV10.", "zero_point_term_to_add_eV": {"r²SCAN+rVV10": 0.1}}], "states": {"about": "All of these are r²SCAN+rVV10's, unless a key names another method. An atom's number is its place in the cell, and a bonded neighbour is any atom within about 1.3 times the sum of the covalent radii, which at a saddle can be a mere contact. Energies count from the surface before the step, with any arriving gas far away. Stiff vibrations are the harmonic ones above 1300 cm⁻¹, of the atoms around the reacting bonds alone. Atoms' moments are Hirshfeld's. A slab's gap and edges are those of the whole thin slab at its k-points, surface states and underside included, so they aren't the material's own. Those points omit Γ, so they can overstate even the slab's gap, and serve only to compare states. Where a molecule has no bound empty level, its LUMO is a state of its box. The dipole is the whole cell's, and is positive where its positive end is on top.", "in_order": [{"state": "the surface before the step", "is": "a minimum", "bonded_neighbours_Å": {"C6": "Si16 1.84, Si17 1.84, Si20 1.84"}, "bader_charges_e": {"C6": -2.32}, "moments_muB": {"cell": 1.0, "C6": 0.59}, "gap_eV": {"r²SCAN+rVV10": 1.3, "HSE06-D3(BJ)": 1.94}, "band_edges_from_the_vacuum_eV": {"r²SCAN+rVV10": {"highest_filled": -4.27, "lowest_empty": -2.98}, "HSE06-D3(BJ)": {"highest_filled": -4.64, "lowest_empty": -2.7}}, "dipole_e_Å": 1.06}, {"state": "the arriving gas", "is": "a molecule of SiHCl", "stiff_vibrations_per_cm": [2000], "bonded_neighbours_Å": {"Si120": "H122 1.53, Cl121 2.08"}, "bader_charges_e": {"Si120": 1.45}, "homo_lumo_gap_eV": {"r²SCAN+rVV10": 2.43, "HSE06-D3(BJ)": 3.25}}, {"state": "the path's start", "is": "no minimum, but the point from which DFT's free relaxation began, as the potential's search placed it", "energy_eV": -0.53, "lengths_Å": {"Si120–C6": 3.39}}, {"state": "the path's end", "is": "a minimum", "energy_eV": -3.15, "lengths_Å": {"Si120–C6": 1.85}, "stiff_vibrations_per_cm": [2160], "bonded_neighbours_Å": {"C6": "Si120 1.85, Si16 1.90, Si17 1.90, Si20 1.91", "Si120": "H122 1.49, C6 1.85, Cl121 2.09"}, "bader_charges_e": {"C6": -2.87, "Si120": 2.13, "sum over the atoms from the gas": 0.65}, "moments_muB": {"cell": 1.0, "Si120": 0.64}, "gap_eV": {"r²SCAN+rVV10": 2.05, "HSE06-D3(BJ)": 2.53}, "dipole_e_Å": 0.73}]}, "structures": {"about": "Positions in Å of the reacting groups and the atoms that hold them, with the vacuum along +z. The slab is periodic in its plane, so two bonded atoms may be printed a cell apart. The minima and saddles are r²SCAN+rVV10's.", "the path's start": "C6 3.54 3.07 15.55; Si16 4.44 1.52 15.08; Si17 1.75 3.07 15.08; Si20 4.44 4.62 15.08; Si120 3.50 3.02 18.95; Cl121 2.50 1.31 19.62; H122 2.39 4.00 19.33", "the path's end": "C6 3.55 3.07 15.71; Si16 4.44 1.53 15.06; Si17 1.77 3.07 15.06; Si20 4.44 4.62 15.05; Si120 3.64 3.24 17.55; Cl121 2.94 1.63 18.69; H122 2.85 4.39 18.08"}, "run_times": ["relaxations with the learned potential PET-MAD and D3(BJ) (119 atoms): 30 s on 8 vCPUs (Intel Xeon).", "search for the step's paths with the learned potential PET-MAD and D3(BJ) (122 atoms): 254 s on 16 vCPUs (Intel Xeon).", "r²SCAN+rVV10 relaxation in our DFT code, with the learned potential PET-MAD choosing the steps (119 atoms): 146 s on 16 vCPUs (AMD EPYC).", "r²SCAN+rVV10 single point in our DFT code, with a search for lower electronic states, 3 runs (119 to 122 atoms): 122 to 154 s each on 16 vCPUs (AMD EPYC).", "r²SCAN+rVV10 relaxation of a molecule in our DFT code, with the learned potential PET-MAD choosing the steps (3 atoms): 22 s on 8 vCPUs (Intel Xeon).", "r²SCAN+rVV10 single point of a molecule in our DFT code, with a search for lower electronic states (3 atoms): 26 s on 8 vCPUs (AMD EPYC).", "r²SCAN+rVV10 search for saddles and their ends in our DFT code, with the learned potential PET-MAD choosing the steps (122 atoms): 859 s on 16 vCPUs (Intel Xeon).", "rev-vdW-DF2 single point of a molecule in our DFT code, with a search for lower electronic states (3 atoms): 26 s on 8 vCPUs (AMD EPYC).", "RPBE single point of a molecule in our DFT code, with a search for lower electronic states (3 atoms): 14 s on 8 vCPUs (AMD EPYC).", "HSE06-D3(BJ) single point of a molecule in our DFT code, with a search for lower electronic states (3 atoms): 21 s on 8 vCPUs (AMD EPYC).", "ωB97M-V single point of a molecule in our DFT code, with a search for lower electronic states (3 atoms): 48 s on 8 vCPUs (AMD EPYC).", "rev-vdW-DF2 single point in our DFT code, with a search for lower electronic states, 2 runs (119 to 122 atoms): 61 to 68 s each on 16 vCPUs (AMD EPYC).", "RPBE single point in our DFT code, with a search for lower electronic states, 2 runs (119 to 122 atoms): 47 to 113 s each on 16 vCPUs (AMD EPYC).", "HSE06-D3(BJ) single point in our DFT code, with a search for lower electronic states, 2 runs (119 to 122 atoms): 14 to 15 s each on one H200.", "ωB97M-V single point in our DFT code, with a search for lower electronic states, 2 runs (119 to 122 atoms): 37 to 39 s each on one H200.", "r²SCAN+rVV10 force constants by finite differences in our DFT code, 2 runs (119 to 122 atoms): 424 to 795 s each on 16 vCPUs (AMD EPYC).", "r²SCAN+rVV10 force constants by finite differences in our DFT code (3 atoms): 46 s on 8 vCPUs (AMD EPYC).", "single points of a molecule or a capped cluster in HSE06-D3(BJ), ωB97M-V, r²SCAN+rVV10, in a triple-zeta basis, in our DFT code, 3 runs (3 to 16 atoms): 5 to 32 s each on 8 vCPUs (AMD EPYC, Intel Xeon).", "CCSD(T) of a molecule or a capped cluster in a triple-zeta basis, with MP2 in a quadruple-zeta one, in our DFT code, 2 runs (3 to 13 atoms): 7 to 229 s each on 8 vCPUs (AMD EPYC, Intel Xeon).", "CCSD(T) of a molecule or a capped cluster in a triple-zeta basis, with MP2 in a quadruple-zeta one, in our DFT code (16 atoms): 122 s on 16 vCPUs (AMD EPYC)."]}